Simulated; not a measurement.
{"formula": "SrTiO3", "space_group": "P4mm", "property": "large polarons", "method": {"name": "r²SCAN, by Fröhlich's model and Feynman's solution of it, from the band masses, the Born charges and the vibrations at Γ", "program": "dft", "known_error": "In our tests on six simple semiconductors and halides, the electrons' coupling lay within 20% of the value that follows from measurements in five (listed by Devreese, arXiv:cond-mat/0004497) and was half of it in CuCl (whose measured phonon we took from memory), and holes, edges of d or f bands and compounds of Pb, Bi or Po weren't tested."}, "notes": ["The remaining notes are on the crystal's structure and ground state.", "The gap in r²SCAN is typically 20 to 30% too narrow, by our tests."], "caution": "Some of these results are doubtful; see the notes after them.", "structure": {"cell": {"a": 3.904, "c": 3.922}, "sites": [["Sr", "1a", 0, 0, 0], ["Ti", "1b", 0.5, 0.5, 0.4965], ["O", "1b", 0.5, 0.5, 0.0161], ["O", "2c", 0.5, 0, 0.516]], "relaxed_in": "r²SCAN", "starting_structure": "a calculated one from the Open Quantum Materials Database"}, "values": {"electron_frohlich_coupling": null, "electron_polaron_binding_meV": null, "electron_polaron_mass_m_e": null, "hole_frohlich_coupling": null, "hole_polaron_binding_meV": null, "hole_polaron_mass_m_e": null, "mean_longitudinal_polar_phonon_meV": null}, "ground_state": {"method": "r²SCAN", "program": "dft", "energy_above_hull_meV_per_atom": 0, "magnetic_order": "none"}, "notes_on_the_results": {"notes": ["A vibration at Γ is too near zero to tell whether the crystal would distort. It lies at 51i cm⁻¹, and its kinetic energy is 69% O and 25% Ti. The model can't be solved with that vibration. ε∞, which doesn't depend on the vibrations, is 5.53."]}, "run_times": {"this_property": ["r²SCAN DFPT Γ-point phonons, permittivity and Born charges with their ground state (5 atoms, 250 k-points, 250-point k-mesh for the density and further k-points of its own for the field's response): 21 s on 4 vCPUs (AMD EPYC).", "r²SCAN single point with band energies, 7 runs (5 atoms, 128 k-points): from 4 s (bands at 7 k-points) to 6 s (bands at 49 k-points) on 4 vCPUs (AMD EPYC), summing to 33 s.", "Together these used 3.6 vCPU-minutes."]}}